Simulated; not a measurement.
{"reaction": "[Ir(H₂O)₆]³⁺ + C₂H₄NO₂⁻ ⇌ [Ir(C₂H₄NO₂)(H₂O)₄]²⁺ + 2 H₂O", "what": "Binding of C₂H₄NO₂⁻, to give Ir(III) with 1 × glycinate, at a net charge of +2", "ligand": {"name": "glycinate", "as_a_neutral_molecule": "C₂H₅NO₂", "SMILES_without_its_movable_protons,_and_with_its_donors_numbered": "[NH2:1]CC([O-:2])=[O:3]"}, "about": "An equilibrium in water at 25 °C and infinite dilution, of the sort that decides what wet etches, cleans and polishes dissolve and keep in solution. A complex here has one central atom, and is given in its lowest form found, with whatever number of bound waters that has. Ions and ligands are crossed to fill series, so many of these species would really precipitate, polymerise or react further, or form too slowly to be seen, and none of that is considered.", "series": ["Binding of C₂H₄NO₂⁻, to give M(III) with 1 × glycinate, at a net charge of +2", "Binding of L, with a charge of −1, to give Ir(III) with 1 × L, at a net charge of +2", "Binding of C₂H₄NO₂⁻, to give Ir(III) with n × glycinate, at a net charge of +3 − n"], "method": {"solvent": "There are two models of the water, both inside a continuum. The fuller one gives each solute 12 explicit outer waters, beyond any that are bound to its centre. The other has no outer waters. The continuum has no hydrogen bonds, and hydrates small or highly charged ions too weakly, so without outer waters a reaction that neutralises charge is often too favourable by many powers of ten.", "structures": "The learned potential OrbMol-v2, with a cheap continuum and corrections from DFT, searched the number of bound waters, the donors, the protons' places, the shape and the conformation. The lowest forms were then relaxed in B3LYP-D4 by PySCF, in C-PCM water with SMD's radii, with def2-SVP on H to F, def2-TZVP on heavier atoms (less the main groups' f functions), and diffuse functions on N, chalcogens and halogens. They were ranked by their free energy in ωB97M-V, the main method, less 8 kJ/mol for each bound water, which is our estimate of its gain from outer waters. The lowest was given outer waters, as were any close second and any likely form with one or two more bound waters, which may last only among outer ones. The lowest of those was then taken, by that method and the potential's vibrations, or by DFT's own where those were in doubt. It's used in every method. The model with no outer waters uses the form from which that cluster was begun, which needn't be its own lowest. Except under its clusters, a species is described below as it is with no outer waters.", "outer_waters": "The learned potential searched about 250 arrangements of the outer waters on that form, and B3LYP-D4 relaxed the whole of the likeliest cluster in which the solute keeps its protons and ligands. Its vibrations are from one-sided differences of DFT's forces, less the potential's estimate of their anharmonic error. A solute X has the chemical potential of X(H₂O)₁₂, less that of (H₂O)₁₂ at a twelfth of the liquid's concentration. One minimum so stands for the liquid's many arrangements. Bound waters may come off as it relaxes, which leaves more than 12 outer ones, and those further ones are subtracted at water's own chemical potential. The solute's conformation isn't searched again among the waters, so it may keep an inner hydrogen bond that they would really open. A free ligand, or an ion with only water's ligands, usually has the mean of two or three independent searches. Any CCSD(T) value with outer waters is ωB97M-V's, plus what CCSD(T) changes in the reaction without them, in which each proton is for this counted as H₃O⁺ less H₂O. There is none if a species has another form among the waters.", "free_energies": "All methods share the terms for nuclear motion: a rigid rotor with B3LYP-D4's unscaled harmonic vibrations, from differences of its forces, with Grimme's free-rotor entropy for modes under about 100 cm⁻¹. Small imaginary wavenumbers, which waters' nearly free turns often give, count as real. The terms include the spin's multiplicity and the symmetry number, which for a complex and its clusters is that of its donors on the nearest ideal polyhedron, halved if it's chiral and its ligand isn't. A linear complex has the whole molecule's, if that is larger. Other forms, conformers and orbital degeneracy aren't counted. Solutes are at 1 mol/L, and water is the pure liquid.", "energies": "Final energies are single points by PySCF, in the def2-TZVPD basis with density fitting, in SMD's continuum of water at 25 °C, with SMD18's radii for Br and I and at least 2 Å for each metal. Elements past Kr have def2's scalar-relativistic core potentials, and there is no other relativity, no spin–orbit coupling and no counterpoise correction. The second continuum is C-PCM, with 1.2 times the van der Waals radii (1.32 Å for H, and at least 2.4 Å for metals) and no surface tensions. The values in a vacuum are on the same structures. There most ions with two or more negative charges don't bind their last electrons, which only the basis holds in. CCSD(T) is a composite estimate of its basis limit in a vacuum, with ωB97M-V's solvation energy added: Hartree–Fock in quadruple zeta, MP2's correlation extrapolated from triple and quadruple zeta (both by PySCF), and Psi4's DLPNO-CCSD(T) less its local MP2 in triple zeta, with its normal cut-offs, but for a tight one on pairs and looser ones on triples. The bases are jun-cc-pV(n+d)Z for H, B to F and Al to Cl, cc-pwCVnZ for the d block, and aug-cc-pwCVnZ less its highest diffuse shell for the heavier p block, with core potentials from Cu on. The d block's outer cores and the heavier p block's d shells are correlated, and other cores are frozen. On 14 small reactions of ours, the local approximation was 0.014 eV (0.6% of their mean size) from canonical CCSD(T) on average, and at most 0.04 eV (3%), and bound every complex a little too weakly.", "water": "With outer waters, a water molecule's chemical potential is the step from (H₂O)₁₂ to (H₂O)₁₃, by the means of about 16 searches of each. Without them, it's that of one molecule in the continuum, at 55.34 mol/L.", "properties": "Charges, spins and Wiberg's bond orders are of ωB97M-V's orbitals in SMD, in intrinsic atomic orbitals that are built on the free atoms' Hartree–Fock orbitals. The frontier levels are that calculation's too, where the lowest empty one is often a diffuse state, and the dipole is about the centre of mass.", "tests": "Of 464 species that were searched again with twice the starts, 13 came out over 14 kJ/mol lower with outer waters, which is 2.5 powers of ten in a constant, and 13 as much higher. The largest fall was 25 kJ/mol. Of 925 searches of outer waters on ions that had several, 1 ended over 25 kJ/mol above their middle one, or the lower of two. Such a stray is left out, but wouldn't be noticed in a complex with a ligand, which nearly always has only one. In 189 reactions with no outer waters, ωB97M-V/def2-QZVPPD was 2.9 kJ/mol from the main method on average (4.2% of their free energies' mean size). In 189 reactions with no outer waters, ωB97M-V by Psi4 was 0.9 kJ/mol from the main method on average (1.3% of their free energies' mean size).", "runs": "The runs below include those on rival forms, whose warnings needn't apply to the forms that are used."}, "results": [{"model": "with 12 outer waters", "equation": "[Ir(H₂O)₆]³⁺ + C₂H₄NO₂⁻ ⇌ [Ir(C₂H₄NO₂)(H₂O)₄]²⁺ + 2 H₂O", "known_error": "Against 553 binding constants that were measured, or follow from measured constants, ωB97M-V's values with 12 outer waters were 2.5 powers of ten off on average (50% of their mean size), with a mean error of +1.8. The other methods' average misses were: PBE0-D3(BJ) 3.3, r²SCAN-D4 2.9, CCSD(T) 2.5 (on 131). Between like-charged cases that differ only in the ion or the ligand, the 2741 changes were off by 67% of their measured mean size, and 92% of the 1754 of a power of ten or more had the right sign. Within one oxidation state, the 2708 changes were off by 67% of their measured mean size, and 92% of the 1736 of a power of ten or more had the right sign. The check of ωB97M-V, whose marks were 2 powers of ten, 50% and 85%, was missed. For the 172 with a ligand that we class, like this one, as binding by two donors, the mean error was +2.3, with a standard deviation of 1.8. For the 51 with this case's charges, the mean error was +0.3, with a standard deviation of 2.1. For the 20 with this ligand, the mean error was +0.5, with a standard deviation of 1.9. Too few have this ion to give an error for those.", "scatter": "Independent searches of one solute's outer waters scatter by about 6 kJ/mol, which here is a standard deviation of about 1.3 in the value.", "log₁₀ K of binding": {"ωB97M-V": 18.5, "PBE0-D3(BJ)": 20.0, "r²SCAN-D4": 19.0, "CCSD(T)": 22.4}, "agreement": "The 4 methods agree in sign, and span 3.9, or 21% of ωB97M-V's value. They share the structures and the model of the water, whose errors aren't in that spread."}, {"model": "with no outer waters", "equation": "[Ir(H₂O)₆]³⁺ + C₂H₄NO₂⁻ ⇌ [Ir(C₂H₄NO₂)(H₂O)₄]²⁺ + 2 H₂O", "known_error": "Against 553 binding constants that were measured, or follow from measured constants, ωB97M-V's values with no outer waters were 9.3 powers of ten off on average (185% of their mean size), with a mean error of +9.3. The other methods' average misses were: PBE0-D3(BJ) 10.0, r²SCAN-D4 10.1, LC-ωPBE-D3(BJ) 10.4, CCSD(T) 9.1 (on 188). Between like-charged cases that differ only in the ion or the ligand, the 2741 changes were off by 121% of their measured mean size, and 93% of the 1754 of a power of ten or more had the right sign. Within one oxidation state, the 2708 changes were off by 120% of their measured mean size, and 93% of the 1736 of a power of ten or more had the right sign. The check of ωB97M-V, whose marks were 2 powers of ten, 50% and 85%, was missed. For the 172 with a ligand that we class, like this one, as binding by two donors, the mean error was +9.8, with a standard deviation of 4.6. For the 51 with this case's charges, the mean error was +10.5, with a standard deviation of 5.4. For the 20 with this ligand, the mean error was +7.0, with a standard deviation of 3.0. Too few have this ion to give an error for those.", "log₁₀ K of binding": {"ωB97M-V": 30.5, "PBE0-D3(BJ)": 32.3, "r²SCAN-D4": 32.2, "LC-ωPBE-D3(BJ)": 32.0, "CCSD(T)": 34.4}, "agreement": "The 5 methods agree in sign, and span 3.9, or 13% of ωB97M-V's value. They share the structures and the model of the water, whose errors aren't in that spread.", "in_another_continuum": {"ωB97M-V in C-PCM": 40.8}}], "free_energy's_parts_kJ_per_mol": {"ωB97M-V energy in a vacuum": -1385.2, "ωB97M-V SMD solvation": 1227.7, "B3LYP-D4 nuclear motion, with spin and symmetry": -16.7, "total with no outer waters": -174.2, "ωB97M-V change to the model with outer waters": 68.4, "total with 12 outer waters": -105.9}, "species": [{"species": "[Ir(H₂O)₆]³⁺", "spin": "singlet", "spins_tried": ["singlet"], "coordination_number": 6, "shape": "octahedral", "bonds_to_the_centre": [{"donor": "H₂O", "B3LYP-D4_lengths_Å": [2.059, 2.059, 2.06, 2.06, 2.06, 2.06], "ωB97M-V_bond_orders": [0.39, 0.39, 0.39, 0.39, 0.39, 0.39]}], "ωB97M-V_charges_e": {"Ir": 1.42, "H₂O, on average": 0.26}, "most_positive_proton": {"on": "O", "ωB97M-V_charge_e": 0.458, "B3LYP-D4_bond_length_Å": 0.976}, "ωB97M-V_levels_eV": {"highest filled": -10.728, "lowest empty": 0.213}, "ωB97M-V_dipole_D": 6.64, "ωB97M-V_SMD_solvation_energy_kJ_per_mol": -2016.6, "CCSD_T1_diagnostic": 0.0139, "B3LYP-D4_zero_point_energy_kJ_per_mol": 412.2, "B3LYP-D4_symmetric_stretch_of_the_bonds_to_the_centre_cm⁻¹": 523, "symmetry_number": 24, "searched": {"relaxations by the learned potential": 264, "constitutions ranked by DFT": 4, "forms that DFT began to relax": 5}, "its_clusters_with_outer_waters": [{"hydrogen_bonds_given_to_the_outer_waters": 12, "hydrogen_bonds_taken_from_them": 3, "ωB97M-V_charge_on_them_e": 0.99, "B3LYP-D4_bonds_to_the_centre_Å": {"H₂O": [2.054, 2.056, 2.067, 2.069, 2.071, 2.079]}, "ωB97M-V_chemical_potential_less_that_with_no_outer_waters_kJ_per_mol": -102.0}, {"hydrogen_bonds_given_to_the_outer_waters": 12, "hydrogen_bonds_taken_from_them": 2, "ωB97M-V_charge_on_them_e": 0.99, "B3LYP-D4_bonds_to_the_centre_Å": {"H₂O": [2.05, 2.05, 2.054, 2.073, 2.081, 2.084]}, "ωB97M-V_chemical_potential_less_that_with_no_outer_waters_kJ_per_mol": -105.2}, {"hydrogen_bonds_given_to_the_outer_waters": 12, "hydrogen_bonds_taken_from_them": 3, "ωB97M-V_charge_on_them_e": 1.0, "B3LYP-D4_bonds_to_the_centre_Å": {"H₂O": [2.056, 2.058, 2.064, 2.066, 2.076, 2.078]}, "ωB97M-V_chemical_potential_less_that_with_no_outer_waters_kJ_per_mol": -105.7}]}, {"species": "C₂H₄NO₂⁻", "spin": "singlet", "most_positive_proton": {"on": "N", "ωB97M-V_charge_e": 0.298, "B3LYP-D4_bond_length_Å": 1.021}, "ωB97M-V_most_negative_donor's_charge_e": -0.8, "ωB97M-V_levels_eV": {"highest filled": -9.152, "lowest empty": 1.204}, "ωB97M-V_dipole_D": 8.14, "ωB97M-V_SMD_solvation_energy_kJ_per_mol": -314.9, "CCSD_T1_diagnostic": 0.0159, "B3LYP-D4_zero_point_energy_kJ_per_mol": 174.2, "symmetry_number": 1, "searched": {"relaxations by the learned potential": 132, "constitutions ranked by DFT": 1, "forms that DFT began to relax": 1}, "its_clusters_with_outer_waters": [{"hydrogen_bonds_given_to_the_outer_waters": 0, "hydrogen_bonds_taken_from_them": 6, "ωB97M-V_charge_on_them_e": -0.44, "ωB97M-V_chemical_potential_less_that_with_no_outer_waters_kJ_per_mol": -21.5}, {"hydrogen_bonds_given_to_the_outer_waters": 0, "hydrogen_bonds_taken_from_them": 6, "ωB97M-V_charge_on_them_e": -0.46, "ωB97M-V_chemical_potential_less_that_with_no_outer_waters_kJ_per_mol": -17.7}, {"hydrogen_bonds_given_to_the_outer_waters": 0, "hydrogen_bonds_taken_from_them": 5, "ωB97M-V_charge_on_them_e": -0.42, "ωB97M-V_chemical_potential_less_that_with_no_outer_waters_kJ_per_mol": -10.9}]}, {"species": "[Ir(C₂H₄NO₂)(H₂O)₄]²⁺", "spin": "singlet", "spins_tried": ["singlet"], "coordination_number": 6, "shape": "octahedral", "opposite_each_other": ["H₂O and H₂O", "H₂O and amine N of C₂H₄NO₂", "H₂O and carboxyl O of C₂H₄NO₂"], "bonds_to_the_centre": [{"donor": "carboxyl O of C₂H₄NO₂", "B3LYP-D4_lengths_Å": [2.013], "ωB97M-V_bond_orders": [0.48]}, {"donor": "amine N of C₂H₄NO₂", "B3LYP-D4_lengths_Å": [2.047], "ωB97M-V_bond_orders": [0.54]}, {"donor": "H₂O", "B3LYP-D4_lengths_Å": [2.066, 2.068, 2.104, 2.115], "ωB97M-V_bond_orders": [0.38, 0.38, 0.32, 0.3]}], "ωB97M-V_charges_e": {"Ir": 1.32, "C₂H₄NO₂": -0.27, "H₂O, on average": 0.24}, "most_positive_proton": {"on": "O", "ωB97M-V_charge_e": 0.455, "B3LYP-D4_bond_length_Å": 0.975}, "ωB97M-V_levels_eV": {"highest filled": -9.904, "lowest empty": 0.329}, "ωB97M-V_dipole_D": 18.18, "ωB97M-V_SMD_solvation_energy_kJ_per_mol": -1042.2, "CCSD_T1_diagnostic": 0.0166, "B3LYP-D4_zero_point_energy_kJ_per_mol": 462.3, "symmetry_number": 1, "searched": {"relaxations by the learned potential": 176, "constitutions ranked by DFT": 15, "forms that DFT began to relax": 9}, "B3LYP-D4_harmonic_wavenumbers_cm⁻¹": "71i 13 78 86 106 149 154 161 166 182 204 211 214 248 315 402 430 453 468 500 514 553 613 620 636 656 664 750 779 804 832 847 866 930 968 1045 1178 1202 1318 1333 1375 1420 1590 1594 1603 1607 1614 1692 3095 3162 3448 3510 3688 3692 3705 3707 3758 3760 3774 3775", "B3LYP-D4_atoms_Å": "Ir 0.000 0.000 0.000; N -1.660 0.987 0.678; C -2.244 0.241 1.827; C -1.212 -0.663 2.485; O -0.134 -0.911 1.791; O -1.410 -1.156 3.592; H -2.368 1.113 -0.053; H -1.387 1.930 0.976; H -2.668 0.932 2.567; H -3.052 -0.406 1.455; O 0.191 0.980 -1.852; O 1.698 -1.111 -0.596; O 1.154 1.473 0.876; O -1.208 -1.461 -0.826; H -0.518 1.616 -2.053; H 0.220 0.370 -2.612; H 2.384 -0.577 -1.037; H 2.146 -1.555 0.146; H 1.852 1.822 0.292; H 1.604 1.165 1.685; H -1.616 -1.193 -1.670; H -0.724 -2.287 -1.012", "its_clusters_with_outer_waters": [{"hydrogen_bonds_given_to_the_outer_waters": 10, "hydrogen_bonds_taken_from_them": 3, "ωB97M-V_charge_on_them_e": 0.64, "B3LYP-D4_bonds_to_the_centre_Å": {"carboxyl O of C₂H₄NO₂": [2.034], "amine N of C₂H₄NO₂": [2.056], "H₂O": [2.068, 2.078, 2.082, 2.122]}, "ωB97M-V_chemical_potential_less_that_with_no_outer_waters_kJ_per_mol": -70.7}], "the_first_cluster's_B3LYP-D4_atoms_Å": "Ir 0.000 0.000 0.000; N -1.748 0.606 0.897; C -2.278 -0.504 1.725; C -1.152 -1.414 2.186; O -0.057 -1.373 1.499; O -1.300 -2.166 3.160; H -2.465 0.924 0.227; H -1.555 1.419 1.491; H -2.838 -0.125 2.590; H -2.959 -1.113 1.113; O 0.094 1.428 -1.506; O 1.830 -0.680 -0.831; O 1.119 1.283 1.198; O -1.099 -1.314 -1.158; H -0.452 2.243 -1.326; H -0.142 1.084 -2.418; H 2.343 0.131 -1.058; H 2.399 -1.100 -0.099; H 1.922 1.568 0.674; H 1.481 0.796 2.000; H -1.842 -0.859 -1.678; H -0.514 -1.714 -1.853; O -3.529 1.980 -1.035; H -4.396 2.403 -0.948; H -2.858 2.704 -1.010; O -0.446 0.411 -3.886; H 0.013 -0.453 -3.821; H -0.065 0.885 -4.664; O -0.578 3.420 1.759; H -0.263 4.163 2.295; H 0.177 2.797 1.686; O 0.741 -1.967 -3.007; H 1.008 -2.847 -3.314; H 1.417 -1.674 -2.359; O 2.227 -0.067 3.177; H 1.758 -0.719 3.767; H 2.843 0.420 3.746; O 5.419 0.339 0.495; H 6.104 0.129 -0.161; H 5.903 0.689 1.260; O -2.874 -0.118 -2.648; H -2.177 0.195 -3.265; H -3.163 0.682 -2.148; O -1.334 3.573 -0.824; H -1.142 4.419 -1.255; H -1.069 3.670 0.128; O 0.588 1.755 -6.044; H 1.358 2.300 -5.815; H -0.046 2.380 -6.430; O 3.376 -1.510 1.089; H 4.177 -0.978 0.887; H 2.990 -1.059 1.876; O 0.979 -1.914 4.706; H 1.515 -2.721 4.725; H 0.180 -2.148 4.178; O 3.201 1.671 -0.434; H 3.394 2.498 -0.900; H 4.064 1.320 -0.107"}], "run_times": ["a search by a learned potential (OrbMol-v2, with a cheap continuum), with single points by B3LYP-D4 in C-PCM water in PySCF, 3 runs (3 to 19 atoms): 18 to 113 s each on 8 vCPUs (AMD EPYC, Intel Xeon).", "relaxation of the likeliest forms by B3LYP-D4 in C-PCM water, in PySCF, 2 runs (19 to 25 atoms): 425 to 932 s each on 8 vCPUs (AMD EPYC).", "a search by a learned potential (OrbMol-v2, with a cheap continuum), with single points and forces by B3LYP-D4 in C-PCM water in PySCF, 2 runs (19 to 25 atoms): 163 to 565 s each on 8 vCPUs (AMD EPYC).", "relaxation of the likeliest forms by B3LYP-D4 in C-PCM water, in PySCF, 2 runs (3 to 9 atoms): 17 to 30 s each on 4 vCPUs (AMD EPYC).", "vibrations by B3LYP-D4 in C-PCM water, in PySCF, 2 runs (3 to 9 atoms): 5 to 64 s each on 4 vCPUs (AMD EPYC, Intel Xeon).", "def2-TZVPD single points in PySCF, in four functionals in SMD water, and in ωB97M-V also in C-PCM and a vacuum, 10 runs (3 to 22 atoms): 11 to 959 s each on 4 vCPUs (AMD EPYC, Intel Xeon).", "vibrations by B3LYP-D4 in C-PCM water, in PySCF, 2 runs (19 to 22 atoms): 270 to 534 s each on 16 vCPUs (AMD EPYC, Intel Xeon).", "a search of outer waters by a learned potential (OrbMol-v2, with a cheap continuum), 7 runs (45 to 58 atoms): 487 to 1,008 s each on 32 vCPUs (AMD EPYC, Intel Xeon).", "relaxation with outer waters by B3LYP-D4 in C-PCM water, in PySCF, 7 runs (45 to 58 atoms): 525 to 1,850 s each on 16 vCPUs (AMD EPYC).", "vibrations with outer waters by B3LYP-D4 in C-PCM water, in PySCF, 12 runs (45 to 58 atoms): 1,414 to 3,166 s each on 32 vCPUs (AMD EPYC, Intel Xeon).", "def2-TZVPD single points in PySCF, in three functionals in SMD water, 6 runs (45 to 55 atoms): 602 to 1,397 s each on 16 vCPUs (AMD EPYC).", "def2-TZVPD single points in PySCF, in three functionals in SMD water (58 atoms): 1,136 s on 32 vCPUs (AMD EPYC)."]}